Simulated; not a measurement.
{"formula": "Cu3Al", "space_group": "Pm-3m", "property": "Bader charges", "method": {"name": "r²SCAN, with Bader's analysis of the density", "program": "our DFT code", "known_error": "In our tests on over 100 crystals, our DFT code's and VASP's mean charges of an element differed by 0.01 e in the median, and by about 0.3 e at most, in perchlorates, where our DFT code's match a calculation with all the electrons."}, "notes": ["A Bader charge is not an oxidation state: in a salt it's usually smaller, and in an alloy it also counts how the atoms share the space.", "Our own script averages the atoms' charges, and gives any maximum of the density on a bond between two like atoms of a non-metal or metalloid to those atoms.", "Electrons between the atoms, as in an electride, count as an atom's unless the density has a maximum there."], "structure": {"cell": {"a": 3.642}, "sites": [["Cu", "3c", 0, 0.5, 0.5], ["Al", "1a", 0, 0, 0]], "relaxed_in": "r²SCAN", "starting_structure": "an ordered model of a disordered alloy, made by putting other elements into a structure from the Materials Project or the Crystallography Open Database and relaxing it with the learned potential PET-OMat"}, "values": {"mean_charges_e": {"Cu": -0.54, "Al": 1.61}, "mean_basin_volumes_Å3": {"Cu": 13.7, "Al": 7.2}}, "ground_state": {"method": "r²SCAN", "program": "our DFT code", "energy_above_hull_meV_per_atom": 11, "magnetic_order": "none"}, "notes_on_the_results": {"notes": ["The remaining notes are on the crystal's structure and ground state.", "The crystal lies 11 meV per atom above another structure of this formula, one from the Materials Project in space group Pmmn."]}, "run_times": {"this_property": ["Our DFT code, r²SCAN single point with Bader charges (4 atoms, 4,394 k-points): 12 s on 4 vCPUs (Intel Xeon)."]}}